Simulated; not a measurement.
{"formula": "RbLiB2Br8", "space_group": "R-3", "property": "band gap", "method": {"name": "HSE06, without phonons or spin–orbit coupling, but for the values that name the coupling", "program": "dft"}, "notes": ["HSE06's band edges were sought on its k-mesh, at points where the ground state's bands lie at or near their edges, and where its own levels pointed to a narrower gap. So a place that symmetry doesn't fix is usually taken from those bands, and is only rough.", "The change that spin–orbit coupling makes to the gap is from HSE06 made self-consistent with it.", "Coordinates of k are in the reciprocal axes of the conventional cell."], "values": {"band_gap_eV": 5.98, "gap_type": "indirect, but nearly direct", "valence_top_at": "near k = (0.19, 0.39, 0.76)", "conduction_bottom_at": "near k = (0.61, −0.3, 1.26)", "least_direct_gap_eV": 5.99, "least_direct_gap_at": "near k = (0.28, 0.38, 0.66)", "band_gap_with_spin_orbit_eV": 5.84, "gap_type_with_spin_orbit": "indirect", "valence_top_with_spin_orbit_at": "Γ", "conduction_bottom_with_spin_orbit_at": "near k = (0.62, −0.31, 1.19)", "least_direct_gap_with_spin_orbit_eV": 5.94}, "structure": {"cell": {"a": 6.324, "c": 27.557}, "sites": [["Rb", "3a", 0, 0, 0], ["Li", "3b", 0, 0, 0.5], ["B", "6c", 0, 0, 0.2499], ["Br", "6c", 0, 0, 0.323], ["Br", "18f", 0.0057, 0.3073, 0.7736]], "relaxed_in": "r²SCAN+rVV10", "starting_structure": "a calculated one from the Alexandria database"}, "ground_state": {"method": "r²SCAN+rVV10", "program": "dft", "energy_above_hull_meV_per_atom": 10, "band_gap_eV": 5.13, "magnetic_order": "none"}, "notes_on_the_results": {"notes": ["At their nearest, the two edges' k-points lie 0.13 Å⁻¹ apart."], "on_the_method": {"known_error": "In our tests on ten ionic halides to which it gave 4 to 6 eV, HSE06 was 1.1 to 2.6 eV narrower than the measured band gap."}}, "run_times": {"this_property": ["HSE06 single point with band energies (12 atoms, 25 k-points, bands at 7 k-points): 19 s on 16 vCPUs (Intel Xeon).", "r²SCAN+SOC single point with band energies (12 atoms, 25 k-points, with a search for the band edges over many further k-points): 6 s on 16 vCPUs (Intel Xeon).", "HSE06+SOC single point with band energies (12 atoms, 25 k-points, bands at 5 k-points): 2.2 min on 16 vCPUs (Intel Xeon).", "r²SCAN single point, 2 runs (12 atoms): 8 s (32 k-points) and 20 s (196 k-points) on 4 vCPUs (Intel Xeon).", "r²SCAN single point with band energies, 3 runs (12 atoms, 32 k-points): from 15 s (bands at 30 k-points) to 22 s (bands at 52 k-points) on 4 vCPUs (Intel Xeon), summing to 55 s.", "Together these used 48 vCPU-minutes."]}}